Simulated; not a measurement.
{"formula": "Nb3Mn8Zn", "space_group": "Cm", "property": "magnetic ground state among collinear orders", "method": {"name": "r²SCAN", "program": "dft", "known_error": "On metals of V to Ni other than oxides and halides in our tests, it told rightly whether a magnet has a net moment or is an antiferromagnet in 82 of 96, made strong magnets' net moments 14% too large on average, and gave moments to 13 of 22 that have no magnetic order. Its competing phases and elements may have used any of our builds. Put on one zero, their energies agreed within 0.13 meV per atom in nine of ten, but about one magnetic run in fifty ended in another state."}, "notes": ["The moments are spins alone, and a site's is that within a sphere whose radius is about 0.4 of its atom's shortest bond.", "A label such as Nb1 counts that element's sites, in the structure's order.", "The polarisation is averaged over about 0.1 eV.", "Moments that are too large can reverse the polarisation's sign, as they do in iron.", "In our tests r²SCAN made most magnetic metals' net moments too large, a few by over half. A weak moment can be several times too large, and even a large one may not be real.", "r²SCAN's large moments on Mn made several metals' volumes over 5% too large in our tests."], "caution": "Some of these results are doubtful; see the notes after them.", "structure": {"cell": {"a": 8.385, "b": 5.074, "c": 8.566, "beta": 108.18}, "sites": [["Nb", "2a", 0, 0, 0], ["Nb", "2a", 0.1225, 0, 0.3756], ["Nb", "2a", 0.4931, 0, 0.5043], ["Mn", "2a", 0.0402, 0, 0.681], ["Mn", "2a", 0.3085, 0, 0.9332], ["Mn", "2a", 0.5429, 0, 0.1838], ["Mn", "2a", 0.7994, 0, 0.4354], ["Mn", "4b", 0.2944, 0.2493, 0.6924], ["Mn", "4b", 0.2963, 0.2511, 0.1895], ["Zn", "2a", 0.6207, 0, 0.8794]], "relaxed_in": "r²SCAN", "starting_structure": "a calculated one from the Alexandria database"}, "values": {"magnetic_order": "ferrimagnetic", "kind_of_order_is_decided_in_this_method": false, "net_moment_μB_per_formula_unit": 0.89, "magnetisation_T": 0.06, "site_moments_μB": {"Nb1": 0.62, "Nb2": 0.21, "Nb3": -0.22, "Mn2": -2.9, "Mn4": 3.01, "Mn1": -2.96, "Mn5": 2.86, "Mn3": 2.92, "Mn6": -2.88}, "spin_polarisation_at_fermi_level_percent": 15, "list_of_orders": [{"order": "spins opposed in 2/3 of the Mn–Mn pairs at 2.45 Å, 2/3 at 2.48 Å, 2/3 at 2.51 Å and half of the Mn–Nb pairs at 2.91 Å (0.3 μB on only half of the Nb)", "energy_meV_per_magnetic_atom": -157}, {"order": "spins opposed in 2/3 of the Mn–Mn pairs at 2.45 Å, 2/3 at 2.48 Å, 1/3 at 2.51 Å and 2/3 of the Mn–Nb pairs at 2.91 Å (0.6 μB on only half of the Nb)", "energy_meV_per_magnetic_atom": -156}, {"order": "spins opposed in 2/3 of the Mn–Mn pairs at 2.45 Å, 2/3 at 2.48 Å and 2/3 at 2.51 Å (0.1 μB on Nb)", "energy_meV_per_magnetic_atom": -146}, {"order": "spins opposed in all of the Mn–Mn pairs at 2.45 Å, 47% at 2.48 Å and half at 2.51 Å (no moment on Nb)", "energy_meV_per_magnetic_atom": -122}, {"order": "spins opposed in none of the Mn–Mn pairs at 2.45 Å, none at 2.48 Å, none at 2.51 Å and all of the Mn–Nb pairs at 2.91 Å (1.0 μB on Nb)", "energy_meV_per_magnetic_atom": 0}]}, "ground_state": {"method": "r²SCAN", "program": "dft", "energy_above_hull_meV_per_atom": 104}, "notes_on_the_results": {"notes": ["By their coarse meshes of k-points, the list's energies can be several meV off.", "The crystal's relaxation began in space group R3m with 12 atoms in the primitive cell, and didn't keep that symmetry.", "The magnetic order is undecided, since the lowest states are too close to rank with confidence. One of them has a net moment of 0.5 μB per formula unit, and the values are for another. Spins are opposed in all of the Mn2–Mn5 pairs at 2.39 Å and in all of the Mn2–Mn3 pairs at 2.42 Å.", "This is the lowest state found from 70 collinear starts. The list's distances and energies, per Mn, are from rougher runs with fewer k-points, on one structure close to the final one. The order that ends lowest has 2/3 of Mn–Mn at 2.45 Å, 2/3 at 2.48 Å, 1/3 at 2.51 Å and 54% of Mn–Nb at 2.91 Å opposed. With the two compared states relaxed and with the full k-points, this state lies 133 meV per Mn below the state whose large Mn spins are parallel. The list leaves out further states, from −132 up.", "In the relaxed state with parallel spins, an ion's moment is under half of its size here, so that difference isn't a coupling of the spins."]}}